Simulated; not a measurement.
{"formula": "RbCeMnO4", "space_group": "Imma", "property": "magnetocrystalline anisotropy and orbital moments", "method": {"name": "r²SCAN with spin–orbit coupling, in the projected form, by second variation, without the spins' canting", "program": "dft", "known_error": "Our tests hardly cover such a crystal, and so don't give its error. r²SCAN has no unique form for spins that can tilt. On 60 random magnets with small cells, in the DFT code but with older PAW data and coarser k-meshes, the spin–orbit part in its multicollinear form, which we trust less, differed from the projected form's by a median of 21%, and had the other sign for 6."}, "notes": ["These values belong to the calculated collinear order, which may well not be the real one, and another order would have others.", "The anisotropy is for 0 K, and includes the dipolar energy. We haven't tested the orbital moments against measurements.", "An element's sites are numbered as they come in the structure.", "The remaining notes are on the crystal's structure and ground state.", "In our tests on oxides, the gap in r²SCAN with a U missed measured ones by 0.5 eV on average, and was about as often too wide as too narrow.", "r²SCAN+U can choose the wrong magnetic order, or give one to a crystal that really has none."], "caution": "Some of these results are doubtful; see the notes after them.", "structure": {"cell": {"a": 6.802, "b": 7.547, "c": 8.73}, "sites": [["Rb", "4e", 0, 0.25, 0.6389], ["Ce", "4a", 0, 0, 0], ["Mn", "4c", 0.25, 0.25, 0.25], ["O", "8h", 0, 0.0671, 0.2404], ["O", "8i", 0.2033, 0.25, 0.0321]], "relaxed_in": "r²SCAN+U (U = 1 eV on Ce and 1.7 eV on Mn)", "starting_structure": "a calculated one from the Alexandria database"}, "values": {"anisotropy_constant_MJ_per_m3": 0.051, "anisotropy_energy_meV_per_magnetic_atom": 0.036, "easy_axis": "a", "hard_axis": "c", "direction_is_clear_of_the_known_error": false, "spin_magnetisation_T": 0.42, "orbital_moments_μB": {"spins along a": {"Ce": -0.018, "Mn": -0.017, "O2": -0.002}, "spins along b": {"Ce": -0.029, "Mn": -0.02, "O2": -0.002}}}, "ground_state": {"method": "r²SCAN+U", "program": "dft", "energy_above_hull_meV_per_atom": 264, "magnetic_order": "ferromagnetic", "kind_of_order_is_decided_in_this_method": false}, "notes_on_the_results": {"notes": ["These values may be far off, even in sign, since it is an insulator whose Mn has 4 of one spin's d orbitals, and none of the other's, over 80% full.", "Spin–orbit coupling is added to the collinear state by second variation. In r²SCAN the spin moments within atomic spheres are Ce 0.09, Mn 3.31 μB. This calculation leaves out the U, so its moments and gap differ from the ground state's. Without spin–orbit coupling, and on a rough k-mesh, the gap is about 0.6 eV.", "The easiest direction comes out as a. Spins along b cost 0.036 meV per magnetic atom more, and along c, the hardest, 0.600. The barrier between the first two is K = 0.051 MJ/m³. K is less than semilocal functionals usually miss by in an insulator, so which direction is easier isn't settled.", "In meV per magnetic atom, the energy along b less that along a is made of −0.015 from spin–orbit coupling in second variation and +0.051 from the dipolar fields between the atoms (without a sample's shape). Half the change in each element's spin–orbit energy is Rb −0.002, Ce +0.108, Mn −0.108, O −0.008. That splits what two elements cause together equally between them, and would add up to the first part if second order were exact.", "Orbital moments are means over a site's atoms, projected on orthogonalised (Löwdin) atomic orbitals, in second variation, and positive where parallel to the atom's spin.", "The anisotropy field 2|K|/M would be 0.308 T and the hardness 0.61, but no field, magnetic hardness or energy product is given as a value, since K's sign isn't settled.", "The elements' parts nearly cancel, so second variation may be far off a self-consistent result.", "The dipolar part is summed over the spin density of the run without spin–orbit coupling. It leaves out each atom's field on itself, taking an atom to be all the points that lie nearest to it. With touching spheres as the atoms, it would be +0.040 meV per magnetic atom, in place of +0.051.", "In its projected form, r²SCAN sees the spin density only along the direction that is being tested, so a tilt of the spins away from that direction has no exchange field. Symmetry lets the spins cant when they lie along some of these directions. The projected form leaves out the energy of that canting, which can exceed the whole anisotropy, and reverse its sign. Second variation in the multicollinear form, which includes canting but can also give an ion a false anisotropy, above all one of spin ½, would make the whole energy along b less that along a +0.056 meV per magnetic atom, in place of +0.036.", "The finest k-mesh has 512 points, with a smearing of 0.05 eV. The directions are compared by their free energies at that smearing. The PAW data and the cutoff, of 594 eV, are the defaults of the DFT code.", "The remaining notes are on the crystal's structure and ground state.", "The magnetic order is undecided, since the lowest states are too close to rank with confidence.", "The gap depends on the order: in r²SCAN+U and on the same k-points, another state, with opposed spins and no net moment, has a gap that is 0.10 eV wider."]}, "run_times": {"this_property": ["r²SCAN single point (14 atoms, 4×4×4 k-mesh, spin-polarised): 23 s on 4 vCPUs (Intel Xeon).", "NumPy and SciPy, dipolar sum over the spin density: 14 s on 4 vCPUs (Intel Xeon).", "r²SCAN single point with force-theorem magnetic anisotropy, continued from the converged state, 2 runs (14 atoms, 4×4×4 k-mesh, 8×8×8 k-mesh for the non-self-consistent bands, spin-polarised): 3.2 to 4.0 min each on 4 vCPUs (Intel Xeon).", "Together these used 31 vCPU-minutes."]}}